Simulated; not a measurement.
{"formula": "CuTeSeCl", "space_group": "P2_1/c", "property": "electric field gradients and quadrupole couplings", "method": {"name": "r²SCAN+rVV10", "program": "dft", "known_error": "In our tests on 74 crystals, 83 quadrupole couplings of various elements lay typically 10% from the measured ones, and within 25% four times in five, though small ones can be far off."}, "notes": ["The gradients are for atoms at rest. Vzz is the tensor's principal value of largest size. A coupling is the size of eQVzz/h, for the isotope's tabulated quadrupole moment Q (Stone, IAEA, INDC(NDS)-0833, 2021).", "Spin–orbit coupling is left out, which can move the gradients at and beside Te. In our tests it moved some heavy elements' by next to nothing, and Bi's in Bi₂Se₃ by over half.", "The remaining notes are on the crystal's structure and ground state.", "r²SCAN+rVV10 puts Cu's and Ag's filled d levels too high, so such a compound's gap is typically 0.6 to 1.1 eV too narrow, and can close."], "caution": "Some of these results are doubtful; see the notes after them.", "values": {"sites": {"Cu": {"Vzz_1e21_V_per_m2": 2.15, "asymmetry": 0.67, "Vzz_axis": "at 89° to its shortest bond (to Cl)", "isotope": "63Cu", "quadrupole_coupling_size_MHz": 11.4, "highest_NQR_line_MHz": 6.14}, "Te": {"Vzz_1e21_V_per_m2": -86.5, "asymmetry": 0.4}, "Se": {"Vzz_1e21_V_per_m2": -38.9, "asymmetry": 0.63}, "Cl": {"Vzz_1e21_V_per_m2": -6.7, "asymmetry": 0.8, "isotope": "35Cl", "quadrupole_coupling_size_MHz": 13.2, "highest_NQR_line_MHz": 7.29}}}, "structure": {"cell": {"a": 7.953, "b": 4.825, "c": 11.711, "beta": 117.33}, "sites": [["Cu", "4e", 0.1786, 0.146, 0.2472], ["Te", "4e", 0.2751, -0.005, 0.6354], ["Se", "4e", 0.4192, 0.695, 0.8485], ["Cl", "4e", 0.0845, 0.1259, 0.8815]], "relaxed_in": "r²SCAN+rVV10", "starting_structure": "a calculated one from the Open Quantum Materials Database"}, "ground_state": {"method": "r²SCAN+rVV10", "program": "dft", "energy_above_hull_meV_per_atom": 0, "magnetic_order": "none"}, "notes_on_the_results": {"notes": ["By Löwdin's projections, Cu's d orbitals hold 9.79 electrons, and dxy + dx²−y² − (dxz + dyz)/2 − dz² is +0.04, with z along the axis of Vzz. These counts move charge from anions to cations, so they compare only between sites with like neighbours, and to about 0.03 electron. A positive imbalance makes Vzz more positive, but uneven p orbitals, which aren't counted, often outweigh it.", "Where the asymmetry is near 1, Vzz's sign and axis say little."]}, "run_times": {"this_property": ["r²SCAN+rVV10 single point with electric field gradients (16 atoms, 96 k-points): 17 s on 16 vCPUs (AMD EPYC).", "r²SCAN+rVV10 single point (16 atoms, 96 k-points): 21 s on 16 vCPUs (AMD EPYC).", "Together these used 10 vCPU-minutes."]}}